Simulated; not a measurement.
{"formula": "Tl2ZrCl6", "space_group": "Fm-3m", "property": "orbital make-up of the electronic states", "method": {"name": "r²SCAN+rVV10, with Löwdin's projections of the states", "program": "our DFT code", "known_error": "In our tests on 61 crystals, our DFT code and VASP agreed within 0.05 eV on a centre and 1 point on a share nine times in ten, but another choice of orbitals often changes a share by 10 to 60% of itself, and typically moves a centre by 0.1 eV, or by 0.3 for an early metal's d and 0.7 for a metal's p."}, "notes": ["Our DFT code projects the states on free atoms' orbitals, made orthogonal by Löwdin's method, and our own script averages over energy, so counts and shares are approximate.", "A shell's centre is the mean energy of the middle 80% of its filled states, over all its element's atoms, and its marks are the means around their 10% and 90% points. Its count includes its share of the bonds, so a formally empty shell has one too.", "Energies are from the valence-band top, and states are counted down to −17 eV. A shell may have gaps between its marks, so its centre is a mean and needn't be a level. Weight in a distant band can pull a mark far out, and the centre too.", "The shares of the highest filled and the lowest empty state are means over any states that are degenerate with them. Those within 0.3 eV can differ, since a flatter band nearby can outweigh that state.", "The rest of the states lies in shells that aren't named, such as most elements' outer s, or in no orbital, as between the atoms. Most metals' empty p shells aren't projected on, so their neighbours' counts and shares take in part of that weight.", "These states are calculated without spin–orbit coupling, which would split Tl 6p.", "The remaining notes are on the crystal's structure and ground state.", "The gap of a halide in r²SCAN+rVV10 is typically 25 to 35% too narrow, by our tests."], "structure": {"cell": {"a": 9.92}, "sites": [["Tl", "8c", 0.25, 0.25, 0.25], ["Zr", "4a", 0, 0, 0], ["Cl", "24e", 0.2483, 0, 0]], "relaxed_in": "r²SCAN+rVV10", "starting_structure": "a calculated one, made by putting other elements into a structure from the Materials Project or the Crystallography Open Database and relaxing it with the learned potential PET-OMat"}, "values": {"filled_shells": {"Tl 6s": {"electrons_per_atom": 2.0, "centre_eV": -2.55, "lower_mark_eV": -3.8, "upper_mark_eV": -0.3}, "Tl 6p": {"electrons_per_atom": 0.6, "centre_eV": null, "lower_mark_eV": null, "upper_mark_eV": -0.8}, "Zr 4d": {"electrons_per_atom": 2.4, "centre_eV": null, "lower_mark_eV": null, "upper_mark_eV": -1.3}, "Cl 3p": {"electrons_per_atom": 5.4, "centre_eV": -1.36, "lower_mark_eV": -2.9, "upper_mark_eV": -0.3}}, "shares_within_0.3_eV_of_the_valence_band_top_percent": {"Cl 3p": 89, "Tl 6s": 10, "the rest": 1}, "shares_within_0.3_eV_of_the_conduction_band_bottom_percent": {"Zr 4d": 76, "Cl 3p": 13, "Tl 6p": 7, "the rest": 3}, "shares_of_the_highest_filled_state_percent": {"Cl 3p": 83, "Tl 6s": 17}, "shares_of_the_lowest_empty_state_percent": {"Zr 4d": 81, "Tl 6p": 8, "Cl 3p": 8, "the rest": 3}}, "ground_state": {"method": "r²SCAN+rVV10", "program": "our DFT code", "energy_above_hull_meV_per_atom": 0, "magnetic_order": "none"}, "notes_on_the_results": {"notes": ["Part of Tl 6p lies far down, among the s bands, which pull its lower mark down to −13.8 eV, and can pull its centre too, which comes out at −4.54 eV, so neither is given as a value.", "Part of Zr 4d lies far down, among the s bands, which pull its lower mark down to −12.0 eV, and can pull its centre too, which comes out at −3.20 eV, so neither is given as a value."]}, "run_times": {"this_property": ["Our DFT code, r²SCAN+rVV10 single point with density of states (9 atoms, 5×5×5 k-mesh, 10×10×10 k-mesh for the density of states): 12 s on 16 vCPUs (AMD EPYC)."]}}